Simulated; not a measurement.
{"formula": "Na2Ti3O7", "space_group": "P2_1/m", "property": "the optical frequencies, with the atoms that move in each", "method": {"name": "lattice dynamics at Γ, starting from the crystal as relaxed in B3LYP", "program": "our DFT code", "run_in": "B3LYP", "as_run": ["Our DFT code calculated the vibrations at Γ by perturbation theory in B3LYP, for the relaxed crystal. The force constants come from a coarser k-mesh than usual, and are corrected by the change that r²SCAN shows between the two."], "in_general": "The harmonic frequencies at the zone centre of the primitive cell are calculated in the ground state's own method and magnetic order, for a metal or an insulator. They leave out the longitudinal shift, anharmonicity and the rest of the zone, so they can't show that a crystal is stable. Against 15 or more crystals' measurements, r²SCAN's and HSE06's highest frequency was typically 2 or 3% off, more if soft. Our DFT code gives the force constants, or VASP the forces on displaced atoms, from which our own scripts take them. The scripts impose the crystal's symmetry and the acoustic sum rule, and find the modes."}, "notes": ["Our DFT code calculated the vibrations at Γ by perturbation theory in B3LYP, for the relaxed crystal. The force constants come from a coarser k-mesh than usual, and are corrected by the change that r²SCAN shows between the two."], "structure": {"cell": {"a": 8.632, "b": 3.79, "c": 9.239, "beta": 101.77}, "sites": [["Na", "2e", 0.0003, 0.25, 0.1551], ["Na", "2e", 0.1807, 0.25, 0.5992], ["Ti", "2e", 0.533, 0.25, 0.2798], ["Ti", "2e", 0.6475, 0.25, 0.9841], ["Ti", "2e", 0.7476, 0.25, 0.6724], ["O", "2e", 0.3083, 0.25, 0.3201], ["O", "2e", 0.4162, 0.25, 0.0453], ["O", "2e", 0.5137, 0.25, 0.7519], ["O", "2e", 0.6555, 0.25, 0.4584], ["O", "2e", 0.7183, 0.25, 0.1845], ["O", "2e", 0.8223, 0.25, 0.9079], ["O", "2e", 0.9422, 0.25, 0.6576]], "relaxed_in": "B3LYP", "starting_structure": "a measured one from the Crystallography Open Database"}, "values": {"lowest_optical_vibration_at_Γ_in_cm⁻¹": 53, "highest_vibration_at_Γ_without_the_longitudinal_shift_in_cm⁻¹": 914}, "notes_on_the_results": {"notes": ["Optical vibrations at Γ in cm⁻¹, each with the element that has the largest share of its kinetic energy: 53 (86% Na), 57 (91% Na), 97 (47% Na), 103 (61% Ti), 106 (87% Na), 112 (82% Na), 115 (60% Na), 116 (75% Na), 131 (70% Na), 145 (40% O), 146 (50% O), 147 (66% Na), 151 (49% Ti), 167 (39% Na), 173 (74% Ti), 179 (53% Na), 192 (50% Na), 192 (67% Ti), 194 (70% Ti), 207 (57% Na), 213 (41% Na), 216 (75% O), 220 (50% Ti), 221 (78% O), 223 (85% O), 252 (43% Na), 253 (65% O), 262 (63% O), 264 (71% O), 276 (47% O), 277 (57% Ti), 279 (59% O), 280 (76% O), 283 (73% O), 287 (86% O), 295 (51% O), 295 (67% O), 305 (69% O), 305 (51% O), 316 (70% O), 322 (81% O), 324 (61% O), 352 (84% O), 371 (90% O), 376 (88% O), 391 (89% O), 397 (62% O), 415 (89% O), 440 (89% O), 445 (90% O), 462 (96% O), 478 (88% O), 489 (82% O), 493 (94% O), 501 (85% O), 538 (71% O), 559 (97% O), 561 (80% O), 565 (72% O), 604 (99% O), 632 (99% O), 664 (66% O), 686 (68% O), 727 (90% O), 747 (89% O), 822 (79% O), 843 (79% O), 899 (76% O), 914 (81% O). In a polar crystal these are the transverse frequencies.", "Each element's frequency in cm⁻¹, if one of its atoms moved in every primitive cell, all in step, with the other atoms held, as a root mean square over sites and directions: Na 163, Ti 352 and O 463. That leaves out the forces between an atom and its own copies, the nearest 3.8 Å away, so an atom that moved alone could be far faster. The root mean square of all the frequencies at Γ, with the three acoustic ones as zero, is 401 cm⁻¹."]}, "run_times": {"this_calculation": ["Our DFT code, B3LYP DFPT Γ-point phonons with their ground state (24 atoms, 12 k-points): 38 min on 16 vCPUs (AMD EPYC).", "Our DFT code, r²SCAN DFPT Γ-point phonons with their ground state, 2 runs (24 atoms): 4.5 min (12 k-points) and 6.9 min (36 k-points) on 16 vCPUs (AMD EPYC).", "Together these used 13 vCPU-hours."]}}